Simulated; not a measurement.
{"formula": "Ca2CuO2Br2", "space_group": "I4/mmm", "property": "one free layer's structure and bands, and the energy to peel it off the crystal", "method": {"name": "r²SCAN+rVV10, with HSE06 for the gap that is marked so", "program": "dft", "known_error": "Layers with moments or a Hubbard U are all but untested against measurement, and in our tests of r²SCAN+rVV10 on others its exfoliation energies lay within the wide scatter of measurements for three crystals and 35% under the one measurement for a fourth, the gaps of 11 monolayers were on average a fifth narrower than tunnelling spectra give on a substrate (which itself narrows them), and the ionisation energies of three dichalcogenides were within 0.15 eV of the usual values on a substrate, so that with the narrow gaps their affinities came out 0.4 to 0.6 eV too large, while wide-gap BN's ionisation energy was 1.5 eV too small. Those tests were all without HSE06."}, "notes": ["The gap is called direct or indirect in the zone of the layer's magnetic cell.", "The layer's values leave out spin–orbit coupling.", "The free layer keeps the order of spins that it has within the crystal, and no other was tried.", "The shortest contact between the crystal's layers is Br–Br.", "The layer was relaxed with about 14 Å of vacuum between its images, keeping its symmetry, and wasn't tested for distortions or unstable vibrations. Its cell is converged to about 0.3% by its stress, with any steps made between relaxations in fixed cells.", "The space group and the ground state are the bulk crystal's, as are the sizes of the errors in the later notes, though their warnings about the method hold for the layer too.", "The remaining notes are on the crystal's structure and ground state.", "Without a U, the gap in r²SCAN+rVV10 of a compound with moments on an open d shell can be several times too narrow.", "r²SCAN+rVV10 can choose the wrong magnetic order, or give one to a crystal that really has none."], "caution": "Some of these results are doubtful; see the notes after them.", "values": {"exfoliation_energy_meV_per_Å2": 17.8, "exfoliation_energy_meV_per_atom": 38, "layer_band_gap_eV": 0.71, "layer_gap_is_direct": false, "layer_least_direct_gap_eV": 1.24, "layer_valence_top_at": "X", "layer_conduction_bottom_at": "M", "layer_band_gap_hse06_eV": 3.03, "layer_ionisation_energy_eV": 5.9, "layer_electron_affinity_eV": 5.19, "layer_magnetic_order": "antiferromagnetic", "layer_thickness_between_outermost_nuclei_Å": 5.96, "layer_strain_when_freed_percent": -0.3, "layer_spacing_in_the_crystal_Å": 8.6, "shortest_contact_between_layers_Å": 3.83}, "structure": {"free_layer": {"layer_group_in_its_standard_setting": "p4/mmm", "cell": {"a": 5.421, "b": 5.421, "gamma": 90.0}, "columns": ["element", "x", "y", "height_Å", "moment_within_its_sphere_μB"], "atoms": [["Ca", 0.0, 0.0, -1.544, 0.0], ["Ca", 0.5, 0.5, -1.544, 0.0], ["Ca", 0.0, 0.0, 1.544, 0.0], ["Ca", 0.5, 0.5, 1.544, 0.0], ["Cu", 0.0, 0.5, 0.0, 0.5], ["Cu", 0.5, 0.0, 0.0, -0.5], ["O", 0.25, 0.25, 0.0, 0.0], ["O", 0.25, 0.75, 0.0, 0.0], ["O", 0.75, 0.25, 0.0, 0.0], ["O", 0.75, 0.75, 0.0, 0.0], ["Br", 0.0, 0.5, -2.981, -0.01], ["Br", 0.5, 0.0, -2.981, 0.01], ["Br", 0.0, 0.5, 2.981, -0.01], ["Br", 0.5, 0.0, 2.981, 0.01]], "relaxed_in": "r²SCAN+rVV10"}, "bulk_crystal": {"cell": {"a": 3.844, "c": 17.205}, "sites": [["Ca", "4e", 0, 0, 0.4102], ["Cu", "2a", 0, 0, 0], ["O", "4c", 0, 0.5, 0], ["Br", "4e", 0, 0, 0.1715]], "relaxed_in": "r²SCAN+rVV10", "starting_structure": "a measured one from the Crystallography Open Database"}}, "ground_state": {"method": "r²SCAN+rVV10", "program": "dft", "energy_above_hull_meV_per_atom": 0, "magnetic_order": "antiferromagnetic"}, "notes_on_the_results": {"notes": ["Where the edges lie is less sure than the gap, since other valleys may come close.", "In HSE06, by the DFT code, at the same positions and without spin–orbit coupling, the layer's gap is 3.03 eV. The crystal's gap in HSE06 is 3.02 eV.", "The cell given is the layer's magnetic one, with 2 times the area of its chemical cell."]}, "run_times": {"this_property": ["r²SCAN+rVV10 single point, 2 runs (14 atoms, 180 k-points, spin-polarised): 15 to 16 s each on 16 vCPUs (AMD EPYC).", "r²SCAN+rVV10 single point, 2 runs (14 atoms, 36 k-points, spin-polarised, cell with vacuum): 26 to 28 s each on 4 vCPUs (AMD EPYC).", "r²SCAN+rVV10 relaxation in a fixed cell, 3 runs (14 atoms, 36 k-points, spin-polarised, cell with vacuum): from 12 s (3 steps) to 17 s (5 steps) on 16 vCPUs (AMD EPYC), summing to 42 s.", "r²SCAN+rVV10 single point with band energies, 3 runs (14 atoms, 36 k-points, spin-polarised, cell with vacuum): from 13 s (bands at 10 k-points) to 47 s (bands at 42 k-points) on 16 vCPUs (AMD EPYC), summing to 84 s.", "HSE06 single point (14 atoms, 16 k-points, spin-polarised, cell with vacuum): 13 s on 16 vCPUs (AMD EPYC).", "HSE06 single point with band energies (14 atoms, 36 k-points, bands at 4 k-points, spin-polarised): 34 s on 16 vCPUs (AMD EPYC).", "Together these used 58 vCPU-minutes."]}}